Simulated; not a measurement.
{"formula": "VCu2", "space_group": "I4/mmm", "property": "plasma frequency and Fermi velocity", "method": {"name": "r²SCAN", "program": "The DFT code and BoltzTraP2 26.3.1", "known_error": "In our tests on 28 metals, its plasma frequencies missed the measured ones by 13% in the median and were mostly too high, most of all in the magnets Fe and FeSn, at 1.7 and 2.6 times the measured."}, "notes": ["BoltzTraP2 interpolated the bands from 436 irreducible k-points. The sums over the Fermi surface are at 300 K, without spin–orbit coupling. The plasma frequency is Drude's, unscreened. All electrons are taken to have one mean free path λ, which isn't calculated. Correlations that make electrons heavier are left out.", "These are the figures of the magnetic order that is given, and can change much with that order.", "The remaining notes are on the crystal's structure and ground state.", "r²SCAN can give a metal moments that are too large, or that the real one lacks, and can choose the wrong order."], "caution": "The crystal's structure or ground state is in some doubt; see the notes after the results.", "values": {"plasma_frequency_eV": 5.02, "rms_fermi_velocity_1e5_m_per_s": 4.36, "resistivity_times_mean_free_path_1e-16_ohm_m2": 8.94, "lowest_plasma_frequency_eV": 4.69, "highest_plasma_frequency_eV": 5.18, "resistivity_times_mean_free_path_along_best_axis_1e-16_ohm_m2": 8.53, "resistivity_times_mean_free_path_along_worst_axis_1e-16_ohm_m2": 9.89}, "structure": {"cell": {"a": 2.568, "c": 11.167}, "sites": [["V", "2a", 0, 0, 0], ["Cu", "4e", 0, 0, 0.3282]], "relaxed_in": "r²SCAN", "starting_structure": "a calculated one from the Alexandria database"}, "ground_state": {"method": "r²SCAN", "program": "dft", "energy_above_hull_meV_per_atom": 58, "magnetic_order": "antiferromagnetic"}, "notes_on_the_results": {"notes": ["The plasma frequency is 5.18 eV in the ab plane and 4.69 along c, with a root mean square of 5.02. On their own k-mesh, these sums have 0.62 states per eV and atom at the Fermi level.", "The resistivity times λ is 8.53 × 10⁻¹⁶ Ω m² in the ab plane and 9.89 along c, with a harmonic mean of 8.94.", "The remaining notes are on the crystal's structure and ground state.", "In its magnetic order, a distortion strains the crystal by up to 0.4%, which is averaged out in the structure that is given."]}, "run_times": {"this_property": ["r²SCAN single point with band energies, 3 runs (6 atoms, 1,200 k-points, spin-polarised): from 9 s (bands at 170 k-points) to 17 s (bands at 320 k-points) on 16 vCPUs, summing to 39 s.", "BoltzTraP2, band interpolation and Boltzmann transport, 2 runs (6 atoms, 10 bands): 8 s (170 irreducible k-points) and 8 s (436 irreducible k-points) on 4 vCPUs (AMD EPYC).", "Together these used 11 vCPU-minutes."]}}